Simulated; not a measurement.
{"material": "GaN with In on 16.7% of the cation sites, as a (0001) film at -2% biaxial strain", "wanted": "its permittivity, stiffness and piezoelectric constants", "series": ["GaN with 8 X on cation sites, in a cell of 48 formula units, as a film at -2% strain: the element X changes", "GaN with n In on cation sites, in a cell of 48 formula units, as a film at -2% strain: the number n changes", "GaN with 8 In on cation sites, in a cell of 48 formula units, as a film: the strain changes"], "method": "Plane-wave PAW DFT in our DFT code, at 0 K, in a neutral periodic cell of 48 formula units, Ga40In8N48, with a smooth cutoff centred at 570 eV (510 in HSE06). Structures were searched with the learned potential PET-MAD, and relaxed on the forces of r²SCAN+rVV10. The cations are in one fixed quasi-random arrangement. The film is a bulk cell with no surfaces, whose plane is held at this strain from the same composition's stress-free wurtzite phase (positive is tensile). Its height is free. Values in r²SCAN, PBEsol and LDA are each relaxed again in that functional, on its own lattice. Gaps are between the last filled and the first empty level on four k-points that include Γ, after a search for lower electronic states, and HSE06's are on the r²SCAN+rVV10 structures. Optical permittivities and Born charges are by perturbation theory, on k-points that our DFT code refines. The ions' harmonic response, the stiffness and the Berry phases are by finite differences on a shifted 2×2×2 k-mesh.", "definitions": "Permittivities are relative and at fixed strain, stiffnesses are at fixed field, and piezoelectric constants are the proper ones. All are those of one domain, with no part from moving walls, hopping defects or a change of phase. Axis 3 is c, from a cation to the anion that it bonds along c, and the tensors are averaged about it. d33f = e33/C33 and e31f = e31 − e33·C13/C33 are a clamped film's, kt² = e33²/(e33² + ε₀·ε33·C33), and the sound speed is the longitudinal one at open circuit. Stiffnesses are the slopes of the stress in the strained state, and C13 is that of σ3. The effective polar frequency is that at which one vibration with all the Born charges' strength would give the ions' part of the permittivity. The shifts are means along axis 3, for a field or a strain along it, and linearity is tested only there. Coordinations are Hoppe's effective ones.", "known_errors": ["Mean errors of r²SCAN+rVV10 against measurements at room temperature, with marks that were set beforehand: undoped wurtzites' stiffness, 5% on 15 values (mark 10%); undoped wurtzites' piezoelectric constants, 17% on 6 values (mark 20%); undoped wurtzites' static permittivity, 8% on 5 values (mark 15%); d33 in wurtzite alloys other than AlScN, 57% on 4 values (mark 30%), which misses; their gain in d33, 37% on 6 changes with doping (mark 50%); wurtzites' optical permittivity, 12% on 11 values (mark 10%) and 37% on 5 changes with doping (mark 50%), which misses.", "For GaN alone, the sizes were off by these amounts: static permittivity +0 to +1% (2 values); stiffness −2 to +5% (5 values); optical permittivity +1% (1 value).", "Most alloys' measured values are films' or resonators', and laboratories differ by up to about half, so that error may not all be the method's. Strained films, GaN's piezoelectric constants and hosts other than AlN, GaN and ZnO weren't checked against measurements.", "Against denser k-meshes, in three alloys, the semilocal permittivities, stiffnesses and e33 moved by 0.2% at most, and the shears' e by under 2%.", "In 8 polar cells VASP, along our DFT code's patterns of shifts, differed on average by 12.6% in the ions' part of ε33, 1.2% in e33 and 0.3% in C33.", "In 12 nitride alloys, the standard deviation between two or three quasi-random arrangements was 0 to 8% in e33, 1 to 12% in d33f and 0 to 5% in ε33."], "phases": {"wurtzite": {"static_permittivity_33": {"r²SCAN+rVV10": 10.92, "r²SCAN": 11.03, "PBEsol": 11.64, "LDA": 11.11}, "static_permittivity_11": {"r²SCAN+rVV10": 9.59, "r²SCAN": 9.63, "PBEsol": 10.23, "LDA": 9.81}, "optical_permittivity_33": {"r²SCAN+rVV10": 5.92, "r²SCAN": 5.91, "PBEsol": 6.48, "LDA": 6.25}, "optical_permittivity_11": {"r²SCAN+rVV10": 5.57, "r²SCAN": 5.56, "PBEsol": 6.1, "LDA": 5.88}, "e33_C_per_m2": {"r²SCAN+rVV10": 0.66, "r²SCAN": 0.6, "PBEsol": 0.61, "LDA": 0.68}, "e31_C_per_m2": {"r²SCAN+rVV10": -0.67, "r²SCAN": -0.64, "PBEsol": -0.66, "LDA": -0.69}, "e15_C_per_m2": {"r²SCAN+rVV10": -0.45, "r²SCAN": -0.42, "PBEsol": -0.42, "LDA": -0.45}, "d33f_pm_per_V": {"r²SCAN+rVV10": 1.64, "r²SCAN": 1.5, "PBEsol": 1.59, "LDA": 1.66}, "e31f_C_per_m2": {"r²SCAN+rVV10": -0.85, "r²SCAN": -0.8, "PBEsol": -0.82, "LDA": -0.88}, "thickness_coupling_kt2_percent": {"r²SCAN+rVV10": 1.1, "r²SCAN": 0.9, "PBEsol": 0.9, "LDA": 1.1}, "C33_GPa": {"r²SCAN+rVV10": 405, "r²SCAN": 399, "PBEsol": 384, "LDA": 412}, "C11_GPa": {"r²SCAN+rVV10": 361, "r²SCAN": 359, "PBEsol": 342, "LDA": 364}, "C12_GPa": {"r²SCAN+rVV10": 160, "r²SCAN": 156, "PBEsol": 151, "LDA": 162}, "C13_GPa": {"r²SCAN+rVV10": 109, "r²SCAN": 105, "PBEsol": 103, "LDA": 112}, "C44_GPa": {"r²SCAN+rVV10": 82, "r²SCAN": 83, "PBEsol": 78, "LDA": 82}, "sound_speed_along_c_km_per_s": {"r²SCAN+rVV10": 7.91, "r²SCAN": 7.87, "PBEsol": 7.72, "LDA": 7.89}, "gap_eV": {"r²SCAN+rVV10": 1.81, "r²SCAN": 1.81, "PBEsol": 1.37, "LDA": 1.57, "HSE06": 2.68}, "lattice_constants_A": {"r²SCAN+rVV10": [3.172, 5.319], "r²SCAN": [3.179, 5.329], "PBEsol": [3.176, 5.329], "LDA": [3.146, 5.284]}, "what_explains_them_in_r²SCAN+rVV10": {"c_over_a": 1.677, "mean_u": 0.3715, "least_and_most_buckling_of_a_column_A": [0.53, 0.75], "volume_per_cation_site_A3": 23.17, "density_g_per_cm3": 6.54, "by_element": {"Ga": {"coordination": 4.0, "bond_A": 1.934, "bader_charge_e": 1.67, "born_charge_11_33_e": [2.63, 2.79], "shift_against_N_pm_per_MV_per_cm": 0.22, "shift_against_N_pm_per_percent_of_strain": 0.67}, "In": {"coordination": 4.0, "bond_A": 2.101, "bader_charge_e": 1.57, "born_charge_11_33_e": [2.74, 2.91], "shift_against_N_pm_per_MV_per_cm": 0.27, "shift_against_N_pm_per_percent_of_strain": 1.47}, "N": {"coordination": 3.9, "bond_A": 1.951, "bader_charge_e": -1.65, "born_charge_11_33_e": [-2.65, -2.81]}}, "mean_stress_in_the_plane_GPa": -8.8, "effective_polar_frequency_11_33_per_cm": [561, 534], "ions'_part_of_the_permittivity_33": {"linear": 5.0, "between fields of ±1 MV/cm": 5.0}, "with_the_ions_clamped": {"e33_C_per_m2": -0.92, "C33_GPa": 469}, "ions'_part_of_e33_C_per_m2": {"linear": 1.59, "between strains of ±0.5%": 1.59}}}}, "changes": {"from": "GaN with In on 16.7% of the cation sites, as a (0001) film at 0% biaxial strain", "the wurtzite phase's static permittivity along c": {"r²SCAN+rVV10": -0.28, "r²SCAN": -0.27, "PBEsol": -0.32, "LDA": -0.29, "methods_agree_on_the_sign": "yes"}, "the wurtzite phase's e33, in C/m²": {"r²SCAN+rVV10": -0.23, "r²SCAN": -0.23, "PBEsol": -0.23, "LDA": -0.22, "methods_agree_on_the_sign": "yes"}, "the wurtzite phase's d33 with its plane clamped, in pm/V": {"r²SCAN+rVV10": -0.83, "r²SCAN": -0.82, "PBEsol": -0.84, "LDA": -0.79, "methods_agree_on_the_sign": "yes"}, "the wurtzite phase's thickness coupling kt², in %": {"r²SCAN+rVV10": -1.1, "r²SCAN": -1.0, "PBEsol": -1.0, "LDA": -1.0, "methods_agree_on_the_sign": "yes"}, "the wurtzite phase's C33, in GPa": {"r²SCAN+rVV10": 43, "r²SCAN": 41, "PBEsol": 40, "LDA": 43, "methods_agree_on_the_sign": "yes"}}, "r²SCAN+rVV10_structure_of_the_wurtzite_phase": {"cell_A": [[9.515, 0.0, 0.0], [0.0, 10.987, 0.0], [0.0, 0.0, 10.637]], "fractional_positions": {"Ga": "0.0011 0.0006 0.9989; 0.1646 0.2480 0.9988; 0.9994 0.1637 0.2482; 0.1629 0.4117 0.2468; 0.9963 0.0005 0.4987; 0.1614 0.2499 0.4983; 0.9987 0.1664 0.7489; 0.1608 0.4115 0.7531; 0.0026 0.5014 0.9965; 0.1621 0.7524 0.0009; 0.0017 0.6701 0.2487; 0.1628 0.9207 0.2458; 0.9983 0.5007 0.5037; 0.1586 0.7542 0.4996; 0.9981 0.6669 0.7493; 0.1603 0.9200 0.7530; 0.3304 0.9998 0.9992; 0.4995 0.2494 0.0031; 0.3307 0.1690 0.2460; 0.5021 0.4084 0.2468; 0.5035 0.2472 0.4952; 0.3308 0.1647 0.7519; 0.3297 0.4955 0.0060; 0.4999 0.7505 0.9977; 0.4995 0.9226 0.2507; 0.5056 0.7539 0.5055; 0.5021 0.9199 0.7504; 0.8342 0.2514 0.9954; 0.6689 0.1643 0.2529; 0.6718 0.9989 0.4993; 0.8343 0.2485 0.5034; 0.6686 0.1647 0.7456; 0.8370 0.4173 0.7505; 0.6670 0.5007 0.9978; 0.8383 0.7490 0.9961; 0.8382 0.9176 0.2521; 0.6709 0.4994 0.5056; 0.8360 0.7497 0.5034; 0.6724 0.6703 0.7506; 0.8371 0.9162 0.7462", "In": "0.3314 0.0015 0.5004; 0.5030 0.4094 0.7546; 0.3314 0.6686 0.2484; 0.3319 0.4964 0.4956; 0.3297 0.6714 0.7548; 0.6686 0.0005 0.0011; 0.8371 0.4144 0.2519; 0.6685 0.6705 0.2527", "N": "0.9987 0.0019 0.1827; 0.1626 0.2475 0.1826; 0.9973 0.1651 0.4341; 0.1491 0.4107 0.4287; 0.9989 0.0033 0.6830; 0.1651 0.2473 0.6846; 0.9993 0.1659 0.9331; 0.1655 0.4134 0.9369; 0.0123 0.5084 0.1787; 0.1548 0.7596 0.1812; 0.9983 0.6643 0.4345; 0.1522 0.9143 0.4280; 0.0016 0.5006 0.6878; 0.1512 0.7597 0.6819; 0.0023 0.6653 0.9322; 0.1653 0.9174 0.9366; 0.3316 0.0027 0.1861; 0.5024 0.2427 0.1863; 0.3312 0.1811 0.4284; 0.5169 0.4111 0.4310; 0.3303 0.9979 0.6990; 0.4987 0.2330 0.6773; 0.3332 0.1674 0.9372; 0.4980 0.4164 0.9515; 0.3329 0.4849 0.1893; 0.5009 0.7664 0.1762; 0.3333 0.6824 0.4482; 0.5126 0.9136 0.4328; 0.3205 0.4924 0.6916; 0.5124 0.7570 0.6866; 0.3302 0.6640 0.9551; 0.4884 0.9124 0.9311; 0.6699 0.9993 0.1993; 0.8333 0.2369 0.1784; 0.6708 0.1649 0.4370; 0.8344 0.4152 0.4504; 0.6702 0.9990 0.6856; 0.8337 0.2510 0.6871; 0.6655 0.1795 0.9278; 0.8353 0.4187 0.9359; 0.6565 0.4951 0.1772; 0.8458 0.7573 0.1789; 0.6686 0.6654 0.4508; 0.8348 0.9137 0.4368; 0.6778 0.5060 0.6873; 0.8361 0.7511 0.6861; 0.6680 0.6678 0.9357; 0.8463 0.9111 0.9283"}}, "run_times": ["one phase's search with PET-MAD, and its r²SCAN+rVV10 relaxations in our DFT code, 2 runs (96 atoms): 154 to 179 s each on 4 vCPUs (AMD EPYC).", "one phase's r²SCAN+rVV10 relaxations in our DFT code as a clamped film, with starts and steps from PET-MAD (96 atoms): 94 s on 8 vCPUs (Intel Xeon).", "r²SCAN+rVV10 relaxations and responses to fields and strains, for 1 phase, in our DFT code (96 atoms): 3,549 s on 16 vCPUs (AMD EPYC).", "the phases relaxed again in r²SCAN, in our DFT code, with steps from PET-MAD (96 atoms): 71 s on 8 vCPUs (AMD EPYC).", "r²SCAN relaxations and responses to fields and strains, for 1 phase, in our DFT code (96 atoms): 5,127 s on 16 vCPUs (Intel Xeon).", "the phases relaxed again in PBEsol, in our DFT code, with steps from PET-MAD (96 atoms): 75 s on 8 vCPUs (Intel Xeon).", "PBEsol relaxations and responses to fields and strains, for 1 phase, in our DFT code (96 atoms): 3,456 s on 16 vCPUs (Intel Xeon).", "the phases relaxed again in LDA, in our DFT code, with steps from PET-MAD (96 atoms): 56 s on 8 vCPUs (AMD EPYC).", "LDA relaxations and responses to fields and strains, for 1 phase, in our DFT code (96 atoms): 1,986 s on 16 vCPUs (AMD EPYC).", "HSE06 single points in our DFT code, with a search for lower electronic states (96 atoms): 390 s on 16 vCPUs (Intel Xeon)."]}